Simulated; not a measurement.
{"series": "The ions of Co(iPr-amd)X, in the gas", "what_changes": "the ligand X", "about": "These values are gathered from the members' own records, and the series may have further members that aren't given here. A pair of members is compared in the methods that have both. The methods disagree on it if two put it in opposite orders, each by more than any stated margin, and it's otherwise too close to tell if one is within that margin. Signs are counted likewise. A percentage is null where the mean size is within the margin. Agreement between methods doesn't show that they're right.", "quantities": [{"quantity": "the vertical ionisation energy, in eV", "methods_and_checks": ["Single points in PySCF, in a triple-zeta basis with diffuse functions (quadruple zeta for CCSD(T)), on ωB97X-D3(BJ) structures, with a shared spin–orbit shift and, unless the value is vertical, zero-point energy. A member may never have been made. The check that follows covers only the members that are marked as within it. On 24 measured vertical ionisation energies of transition metals' compounds (d⁰ and d¹⁰ halides and oxides, metallocenes and two carbonyls), ωB97M-V is off by a mean of 0.22 eV (2.3%), which passes the limit of 5% that was set beforehand, as do its trends."], "members": [{"member": "CoH(iPr-amd) (X = H)", "note": "The lowest state of CoH(iPr-amd)⁺ at the neutral's structure differs from the neutral's by more than one electron's orbital, so a spectrum's first strong band may be another's.", "ωB97M-V": 7.5, "PBE0-D3(BJ)": 7.29, "r²SCAN-D4": 7.05, "B2GP-PLYP-D3(BJ)": 7.57}, {"member": "CoF(iPr-amd) (X = F)", "note": "The lowest state of CoF(iPr-amd)⁺ at the neutral's structure differs from the neutral's by more than one electron's orbital, so a spectrum's first strong band may be another's.", "ωB97M-V": 7.75, "PBE0-D3(BJ)": 7.57, "r²SCAN-D4": 7.41, "B2GP-PLYP-D3(BJ)": 7.81}, {"member": "Co(NH2)(iPr-amd) (X = NH2, amido)", "note": "The lowest state of Co(NH2)(iPr-amd)⁺ at the neutral's structure differs from the neutral's by more than one electron's orbital, so a spectrum's first strong band may be another's.", "ωB97M-V": 7.33, "PBE0-D3(BJ)": 7.13, "r²SCAN-D4": 6.86, "B2GP-PLYP-D3(BJ)": 7.46}, {"member": "Co(iPr-amd)2 (X = iPr-amd, N,N'-diisopropylacetamidinato)", "note": "The lowest state of Co(iPr-amd)2⁺ at the neutral's structure differs from the neutral's by more than one electron's orbital, so a spectrum's first strong band may be another's.", "ωB97M-V": 6.86, "PBE0-D3(BJ)": 6.43, "r²SCAN-D4": 6.08, "B2GP-PLYP-D3(BJ)": 6.95}], "agreement": {"margin": 0.05, "all methods": {"on_each_member's_sign": {"agree": 4, "disagree": 0}, "on_each_pair's_order": {"agree": 6, "disagree": 0}}, "PBE0-D3(BJ) against ωB97M-V": {"on_each_member's_sign": {"agree": 4, "disagree": 0}, "on_each_pair's_order": {"agree": 6, "disagree": 0}, "mean_difference": -0.255, "mean_absolute_difference_as_percent_of_the_mean_size": 3.5, "mean_absolute_difference_in_changes_between_members_as_percent_of_their_mean_size": 26.8}, "r²SCAN-D4 against ωB97M-V": {"on_each_member's_sign": {"agree": 4, "disagree": 0}, "on_each_pair's_order": {"agree": 6, "disagree": 0}, "mean_difference": -0.51, "mean_absolute_difference_as_percent_of_the_mean_size": 6.9, "mean_absolute_difference_in_changes_between_members_as_percent_of_their_mean_size": 47.2}, "B2GP-PLYP-D3(BJ) against ωB97M-V": {"on_each_member's_sign": {"agree": 4, "disagree": 0}, "on_each_pair's_order": {"agree": 6, "disagree": 0}, "mean_difference": 0.0875, "mean_absolute_difference_as_percent_of_the_mean_size": 1.2, "mean_absolute_difference_in_changes_between_members_as_percent_of_their_mean_size": 8.1}}}, {"quantity": "the adiabatic ionisation energy, in eV", "methods_and_checks": ["Single points in PySCF, in a triple-zeta basis with diffuse functions (quadruple zeta for CCSD(T)), on ωB97X-D3(BJ) structures, with a shared spin–orbit shift and, unless the value is vertical, zero-point energy. A member may never have been made. Each ion has the lowest form that any start reached. Other isomers weren't searched for, and may lie lower. The check that follows covers only the members that are marked as within it. On 23 measured adiabatic ionisation energies of transition metals' compounds (small oxides, carbonyls, Cp compounds and three monofluorides), ωB97M-V is off by a mean of 0.22 eV (2.9%), which passes the limit of 5% that was set beforehand, as do its trends."], "members": [{"member": "CoH(iPr-amd) (X = H)", "note": "The triplet of CoH(iPr-amd)⁺ lies too close to its quintet to be sure of its spin.", "ωB97M-V": 7.32, "PBE0-D3(BJ)": 7.13, "r²SCAN-D4": 6.95, "B2GP-PLYP-D3(BJ)": 7.38}, {"member": "CoF(iPr-amd) (X = F)", "note": "The triplet of CoF(iPr-amd)⁺ lies too close to its quintet to be sure of its spin.", "ωB97M-V": 7.62, "PBE0-D3(BJ)": 7.42, "r²SCAN-D4": 7.33, "B2GP-PLYP-D3(BJ)": 7.66}, {"member": "Co(NH2)(iPr-amd) (X = NH2, amido)", "note": "The triplet of Co(NH2)(iPr-amd)⁺ lies too close to its quintet to be sure of its spin.", "ωB97M-V": 7.17, "PBE0-D3(BJ)": 6.94, "r²SCAN-D4": 6.74, "B2GP-PLYP-D3(BJ)": 7.26}, {"member": "Co(iPr-amd)2 (X = iPr-amd, N,N'-diisopropylacetamidinato)", "ωB97M-V": 6.62, "PBE0-D3(BJ)": 6.39, "r²SCAN-D4": 5.9, "B2GP-PLYP-D3(BJ)": 6.5}], "agreement": {"margin": 0.05, "all methods": {"on_each_member's_sign": {"agree": 4, "disagree": 0}, "on_each_pair's_order": {"agree": 6, "disagree": 0}}, "PBE0-D3(BJ) against ωB97M-V": {"on_each_member's_sign": {"agree": 4, "disagree": 0}, "on_each_pair's_order": {"agree": 6, "disagree": 0}, "mean_difference": -0.213, "mean_absolute_difference_as_percent_of_the_mean_size": 3.0, "mean_absolute_difference_in_changes_between_members_as_percent_of_their_mean_size": 4.8}, "r²SCAN-D4 against ωB97M-V": {"on_each_member's_sign": {"agree": 4, "disagree": 0}, "on_each_pair's_order": {"agree": 6, "disagree": 0}, "mean_difference": -0.452, "mean_absolute_difference_as_percent_of_the_mean_size": 6.3, "mean_absolute_difference_in_changes_between_members_as_percent_of_their_mean_size": 42.9}, "B2GP-PLYP-D3(BJ) against ωB97M-V": {"on_each_member's_sign": {"agree": 4, "disagree": 0}, "on_each_pair's_order": {"agree": 6, "disagree": 0}, "mean_difference": 0.0175, "mean_absolute_difference_as_percent_of_the_mean_size": 1.1, "mean_absolute_difference_in_changes_between_members_as_percent_of_their_mean_size": 20.6}}}, {"quantity": "the adiabatic electron affinity, in eV", "methods_and_checks": ["Single points in PySCF, in a triple-zeta basis with diffuse functions (quadruple zeta for CCSD(T)), on ωB97X-D3(BJ) structures, with a shared spin–orbit shift and, unless the value is vertical, zero-point energy. A member may never have been made. Each ion has the lowest form that any start reached. Other isomers weren't searched for, and may lie lower. The check that follows covers only the members that are marked as within it. On 36 measured adiabatic electron affinities of transition metals' compounds (mostly oxides and carbonyls, with only two halides), ωB97M-V is off by a mean of 0.20 eV (9.8%), which passes the limit of 12% that was set beforehand, as do its trends."], "members": [{"member": "CoH(iPr-amd) (X = H)", "note": "In the reference determinant of B2GP-PLYP-D3(BJ), CoH(iPr-amd)⁻ is a mixture of spins (⟨S²⟩ is 2.25, against 2.00 for a pure triplet), which makes B2GP-PLYP-D3(BJ) less sure.", "ωB97M-V": 0.65, "PBE0-D3(BJ)": 0.56, "r²SCAN-D4": 0.82, "B2GP-PLYP-D3(BJ)": 0.73}, {"member": "CoF(iPr-amd) (X = F)", "note": "In the reference determinant of B2GP-PLYP-D3(BJ), CoF(iPr-amd)⁻ is a mixture of spins (⟨S²⟩ is 2.53, against 2.00 for a pure triplet), which makes B2GP-PLYP-D3(BJ) less sure.", "ωB97M-V": 0.74, "PBE0-D3(BJ)": 0.67, "r²SCAN-D4": 0.88, "B2GP-PLYP-D3(BJ)": 0.51}, {"member": "Co(NH2)(iPr-amd) (X = NH2, amido)", "note": "In the reference determinant of B2GP-PLYP-D3(BJ), Co(NH2)(iPr-amd)⁻ is a mixture of spins (⟨S²⟩ is 2.67, against 2.00 for a pure triplet), which makes B2GP-PLYP-D3(BJ) less sure. In B2GP-PLYP-D3(BJ), Co(NH2)(iPr-amd)⁻ slid away from the electronic state that it started in.", "ωB97M-V": 0.45, "PBE0-D3(BJ)": 0.36, "r²SCAN-D4": 0.55, "B2GP-PLYP-D3(BJ)": 0.04}, {"member": "Co(iPr-amd)2 (X = iPr-amd, N,N'-diisopropylacetamidinato)", "note": "In ωB97M-V the anion lies above the neutral and a free electron, so it's at best metastable. The double hybrid lies 0.81 eV outside the other functionals' range for this value. Either side may be wrong, as where one determinant describes a species badly. In the reference determinant of B2GP-PLYP-D3(BJ), Co(iPr-amd)2⁻ is a mixture of spins (⟨S²⟩ is 3.00, against 2.00 for a pure triplet), which makes B2GP-PLYP-D3(BJ) less sure. Its own record has more doubts.", "ωB97M-V": -0.13, "PBE0-D3(BJ)": -0.21, "r²SCAN-D4": 0.08, "B2GP-PLYP-D3(BJ)": -1.03}], "agreement": {"margin": 0.05, "all methods": {"on_each_member's_sign": {"agree": 2, "disagree": 1, "too_close_to_tell": 1}, "on_each_pair's_order": {"agree": 5, "disagree": 1}}, "PBE0-D3(BJ) against ωB97M-V": {"on_each_member's_sign": {"agree": 4, "disagree": 0}, "on_each_pair's_order": {"agree": 6, "disagree": 0}, "mean_difference": -0.0825, "mean_absolute_difference_as_percent_of_the_mean_size": 16.8, "mean_absolute_difference_in_changes_between_members_as_percent_of_their_mean_size": 2.5}, "r²SCAN-D4 against ωB97M-V": {"on_each_member's_sign": {"agree": 3, "disagree": 1}, "on_each_pair's_order": {"agree": 6, "disagree": 0}, "mean_difference": 0.155, "mean_absolute_difference_as_percent_of_the_mean_size": 31.5, "mean_absolute_difference_in_changes_between_members_as_percent_of_their_mean_size": 12.8}, "B2GP-PLYP-D3(BJ) against ωB97M-V": {"on_each_member's_sign": {"agree": 3, "disagree": 0, "too_close_to_tell": 1}, "on_each_pair's_order": {"agree": 5, "disagree": 1}, "mean_difference": -0.365, "mean_absolute_difference_as_percent_of_the_mean_size": 82.2, "mean_absolute_difference_in_changes_between_members_as_percent_of_their_mean_size": 111.0}}}, {"quantity": "the peak of the total cross section for ionisation by electrons, in Å²", "methods_and_checks": ["The binary-encounter-Bethe (BEB) model, on PySCF's Hartree–Fock orbitals with its threshold moved to DFT's ionisation energy, or on G₀W₀'s levels from ωB97X-D3(BJ). Both have core potentials beyond Ne. On 1 measured peak cross section of a transition metal's compound, BEB on Hartree–Fock's levels is off by 0.30 Å² (2.0%), but that is too few to judge."], "members": [{"member": "CoH(iPr-amd) (X = H)", "BEB on Hartree–Fock's levels": 26.6, "BEB on G₀W₀'s levels": 30.3}, {"member": "CoF(iPr-amd) (X = F)", "BEB on Hartree–Fock's levels": 26.5, "BEB on G₀W₀'s levels": 30.4}, {"member": "Co(NH2)(iPr-amd) (X = NH2, amido)", "BEB on Hartree–Fock's levels": 29.2, "BEB on G₀W₀'s levels": 33.6}, {"member": "Co(iPr-amd)2 (X = iPr-amd, N,N'-diisopropylacetamidinato)", "BEB on Hartree–Fock's levels": 51.0, "BEB on G₀W₀'s levels": 59.6}], "agreement": {"BEB on G₀W₀'s levels against BEB on Hartree–Fock's levels": {"on_each_member's_sign": {"agree": 4, "disagree": 0}, "on_each_pair's_order": {"agree": 5, "disagree": 1}, "mean_difference": 5.15, "mean_absolute_difference_as_percent_of_the_mean_size": 15.5, "mean_absolute_difference_in_changes_between_members_as_percent_of_their_mean_size": 20.0}}}, {"quantity": "the mean static electronic polarisability, in Å³", "methods_and_checks": ["ωB97M-V without its VV10 term, in PySCF, with all electrons in x2c-TZVPPall and diffuse functions. The polarisability is the electronic part alone, from the dipole in small static fields. The check that follows covers only the members that are marked as within it. On 16 measured polarisabilities (of hydrides, halides, three metallocenes and OsO4), ωB97M-V is off by a mean of 0.31 Å³ (3.6%), which passes the limit of 6% that was set beforehand, as do its trends."], "members": [{"member": "CoH(iPr-amd) (X = H)", "ωB97M-V": 21.9}, {"member": "CoF(iPr-amd) (X = F)", "ωB97M-V": 20.9}, {"member": "Co(NH2)(iPr-amd) (X = NH2, amido)", "ωB97M-V": 23.2}, {"member": "Co(iPr-amd)2 (X = iPr-amd, N,N'-diisopropylacetamidinato)", "ωB97M-V": 38.3}]}]}